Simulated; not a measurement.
{"property": "adsorption energy beyond DFT", "adsorbate": "AlCl3", "adsorbate_name": "aluminium trichloride", "adsorbate_formula": "AlCl3", "surface": "Mo(110), with half a layer of O in threefold hollows (2×1)", "series": ["Adsorption of the methylaluminium chlorides on Mo(110), with half a layer of O in threefold hollows (2×1), changing the number of Cl", "Adsorption of compounds of Al on Mo(110), with half a layer of O in threefold hollows (2×1), changing the ligands", "Adsorption of AlCl3 on metals with adsorbed O, changing the metal, with its usual cover of O", "Adsorption of AlCl3 on the metals, nitrides and oxides that meet in selective deposition, changing the surface"], "definition": "The energy of the slab with one adsorbate, less those of the relaxed clean slab and the free adsorbate, so that a negative one means binding. It has no zero-point, thermal or spin–orbit term.", "slab": "The slab was cut from the bulk crystal, with 4 atomic layers. The lowest 2 are held at the bulk's places. Its cell has 64 Mo and 8 O, and one adsorbate on one side, which is 0.89 per nm².", "structures": "A value beyond DFT is from single points on r²SCAN+rVV10's lattice and structures, and not at its own minimum. The structure with the adsorbate is the lowest found in which it stays whole, from poses that learned potentials proposed. Its Al is bonded to 1 O of the surface; 2 of its Cl are each bonded to 1 Mo of the surface.", "methods": {"RPA": "Exact exchange and the RPA's correlation on PBEsol's orbitals, with PAW, cutoffs of 570 eV for the orbitals and 200 eV for the response, and the DFT code's own corrections for that cutoff and for the mesh. It takes the whole slab, without spin, in a cell 24 Å high, with a shifted 2×2 mesh, and the free adsorbate in a box. The slab has Fermi–Dirac smearing of 0.1 eV.", "the functionals": "Plane-wave PAW DFT, with a dipole correction and Gaussian smearing of 0.2 eV, extrapolated to none. r²SCAN+rVV10 relaxed the slabs at a cutoff of 570 eV with a Γ-centred 3×3 mesh. rev-vdW-DF2 and vdW-DF2 each relaxed the lowest structure and its references again, with no search of its own (so a looser form may be lower in it) and with the slab scaled to its own lattice, at 510 eV (570 for vdW-DF2). The free adsorbate is in a box, at Γ with 0.01 eV of smearing. The DFT code's cutoffs are the middle of a smooth edge, and its single points have its search for lower electronic states. The slab's runs have no spin."}, "known_errors": {"beyond DFT": "This sort of face and adsorbate is unchecked against measurements. Against 16 measured energies of NH₃ and small organic molecules on Cu, Ag, Au and Pt, RPA erred by 0.12 eV (18%) on average, and missed our marks for changes between like cases; r²SCAN+rVV10 erred by 0.22 eV (31%) in the same cases. In tests of convergence alone, a finer mesh or a higher response cutoff moved the RPA by 0.01 eV (1%) on average.", "the functionals": "This sort of face wasn't checked against measurements. On others r²SCAN+rVV10 mostly bound small adsorbates too strongly, with mean errors of 23% for atoms, radicals and CO on bare metals, 31% for other molecules there and 41% on bare conducting compounds. Against the RPA on its own structures, on Cu, Ru, Mo and TiN, r²SCAN+rVV10 bound molecules more strongly by 0.42 eV on average (44%, in 38 cases), and atoms and radicals by 0.45 eV (12%, in 17). rev-vdW-DF2 did so by 21% and 13%. In 70 random cases, two searches that were at least as thorough as this one differed by over 0.05 eV in five (by up to 1.2 eV, or about 50%), and in a sixth only one of them found a minimum with the molecule whole. So a lower structure is missed in a few per cent or more. In 25 cases, 1.3 to 2 times the area moved the energy by 0.02 eV on average (1%), and 0.19 at most. On ten metallic faces two more held layers moved CO's and O's energies by 0.06 eV on average (2%), and by 0.13 at most."}, "notes": ["The pattern of O is borrowed from W(110).", "The energies count from a single molecule, but its vapour can be largely dimers or larger clusters, from which it would bind less strongly.", "In r²SCAN+rVV10 the search also met a lower product of a reaction, so the whole adsorbate is at best metastable."], "adsorption_energy_eV": {"RPA": -1.95, "r²SCAN+rVV10": -2.22, "rev-vdW-DF2": -1.94, "vdW-DF2": -1.67}, "agreement": "All the methods agree on the sign.", "structure": {"about": "In Å, from the slab's nearest atom, with z along the outward normal.", "cell_ang": [[10.891, 0.0, 0.0], [-3.63, 10.268, 0.0], [0.0, 0.0, 29.0]], "adsorbate": ["Al -0.88 0.05 1.55", "Cl -1.76 -1.95 1.32", "Cl 0.29 0.45 3.21", "Cl -2.74 1.21 1.40"], "nearest_atoms_of_the_slab": ["O 0.00 0.00 0.00", "Mo -2.39 1.61 -1.23", "Mo -1.53 -1.03 -1.29", "O -0.80 2.55 -0.16", "O 0.89 -2.65 -0.15", "O -4.60 -2.68 -0.18", "Mo -0.54 -3.52 -1.32", "Mo -3.17 -3.63 -1.30", "O -5.50 -0.11 -0.17", "Mo -4.97 1.52 -1.28", "Mo 0.51 1.57 -1.31", "Mo -4.08 -1.05 -1.29", "Mo 1.39 -1.02 -1.25"]}, "run_times": ["the RPA on PBEsol's orbitals, in the DFT code, 2 runs (72 to 76 atoms): 219 to 238 s each on one H200.", "the RPA on PBEsol's orbitals, for the free adsorbate, in the DFT code (4 atoms): 21 s on one H100."]}